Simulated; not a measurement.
{"formula": "Pb3GeBr8", "space_group": "R-3m", "property": "effective masses", "method": {"name": "r²SCAN+rVV10 without spin–orbit coupling or phonons, as the bare bands' conductivity masses, averaged over each edge's carriers at 300 K", "program": "The DFT code and BoltzTraP2 26.3.1", "known_error": "In our tests against HSE06 with spin–orbit coupling, r²SCAN's mean masses were 8% off for the electrons of 12 semiconductors and 13% off for the holes of nine, which were mostly too light."}, "notes": ["A carrier's mass is the harmonic mean over directions.", "The distance to the next band is the least at one k-point, among the states within 0.1 eV of the edge.", "Spin–orbit coupling on its heavy atoms can change the masses markedly.", "Values are capped at 50 mₑ. A heavier mass is only rough, and the interpolation's noise can make it far too light.", "Coordinates of k are in the reciprocal axes of the conventional cell.", "The remaining notes are on the crystal's structure and ground state.", "Without spin–orbit coupling, the gap in r²SCAN+rVV10 of a halide of Tl or Pb is typically about 10% too narrow."], "structure": {"cell": {"a": 4.279, "c": 76.1}, "sites": [["Pb", "3a", 0, 0, 0], ["Pb", "6c", 0, 0, 0.0853], ["Ge", "3b", 0, 0, 0.5], ["Br", "6c", 0, 0, 0.1859], ["Br", "6c", 0, 0, 0.271], ["Br", "6c", 0, 0, 0.3563], ["Br", "6c", 0, 0, 0.4415]], "relaxed_in": "r²SCAN+rVV10", "starting_structure": "a calculated one, made by putting other elements into a structure from the Materials Project or the Crystallography Open Database and relaxing it with the learned potential PET-OMat"}, "values": {"electron_mass_mₑ": 0.55, "electron_masses_by_direction_mₑ": {"in the ab plane": 0.37, "along c": "over 50"}, "electron_density_of_states_mass_mₑ": 0.71, "effective_density_of_conduction_states_at_300_K_per_cm3": 1.5e+19, "conduction_bottom_at": "Γ", "distance_to_the_next_conduction_band_eV": 0.64, "hole_mass_mₑ": 1.8, "hole_masses_by_direction_mₑ": {"in the ab plane": 1.2, "along c": "over 50"}, "hole_density_of_states_mass_mₑ": 2.5, "effective_density_of_valence_states_at_300_K_per_cm3": 1e+20, "valence_top_at": "near k = (0.33, 0.33, 0.71)", "distance_to_the_next_valence_band_eV": 0.28}, "ground_state": {"method": "r²SCAN+rVV10", "program": "dft", "energy_above_hull_meV_per_atom": 49, "magnetic_order": "none"}, "notes_on_the_results": {"notes": ["Electrons, whose edge lies at Γ: 0.37 mₑ in the ab plane and 16000 along c, with a harmonic mean of 0.55. Their density-of-states mass, with all bands and valleys, is 0.71 mₑ. At the edge's own wavevector, the next band lies 0.65 eV higher. Among the states within 0.1 eV of the edge, that vertical distance falls to about 0.64 eV.", "Holes, whose edge lies at a point near k = (0.33, 0.33, 0.71): 1.18 mₑ in the ab plane and over 1900 along c, with a harmonic mean of 1.76. Their density-of-states mass, with all bands and valleys, is 2.55 mₑ. At the edge's own wavevector, the next band lies 0.31 eV lower. Among the states within 0.1 eV of the edge, that vertical distance falls to about 0.28 eV."]}, "run_times": {"this_property": ["r²SCAN+rVV10 single point with band energies, 2 runs (12 atoms, 49 k-points): 5 s (bands at 2 k-points) and 7 s (bands at 21 k-points) on 4 vCPUs (AMD EPYC).", "r²SCAN+rVV10 single point with band energies, 4 runs (12 atoms, 49 k-points): from 10 s (bands at 80 k-points) to 33 s (bands at 320 k-points) on 16 vCPUs (Intel Xeon), summing to 73 s.", "BoltzTraP2, band interpolation and Boltzmann transport (12 atoms, 5 bands, 183 irreducible k-points): 3 s on 4 vCPUs (Intel Xeon).", "Together these used 20 vCPU-minutes."]}}